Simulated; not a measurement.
{"formula": "K2CeInCl8", "space_group": "P2/m", "property": "effective masses", "method": {"name": "r²SCAN+U without spin–orbit coupling or phonons, as the bare bands' conductivity masses, averaged over each edge's carriers at 300 K", "program": "The DFT code and BoltzTraP2 26.3.1"}, "notes": ["A carrier's mass is the harmonic mean over directions.", "The distance to the next band is the least at one k-point, among the states within 0.1 eV of the edge.", "A density-of-states mass is that of one band with both spins which would hold as many carriers.", "Spin–orbit coupling on its heavy atoms can change the masses markedly.", "The moments are held in their order, which a real crystal may have lost at 300 K. Another order, even of nearly the same energy, can halve or double a heavy mass.", "Values are capped at 50 mₑ. A heavier mass is only rough, and the interpolation's noise can make it far too light.", "These masses can depend strongly on the U, and with the same U two codes differed by a quarter in one of our tests. Real carriers in such a crystal may hop as small polarons, which are left out.", "Coordinates of k are in the reciprocal axes of the conventional cell.", "The remaining notes are on the crystal's structure and ground state.", "In our tests on UO₂, CeO₂ and CeF₃, the gap in r²SCAN+U was about 1 to 3 eV too narrow (against the measured gaps in Chen and Kaltsoyannis, J. Phys. Chem. C 126, 11426, 2022; Lukens et al., Chemical Science, 2023; and Itoh et al., Journal of Luminescence, 2009).", "r²SCAN+U can choose the wrong magnetic order, or give one to a crystal that really has none."], "caution": "Some of these results are doubtful; see the notes after them.", "values": {"electron_mass_mₑ": 24, "electron_masses_by_direction_mₑ": {"along b": 9.7, "at 4° from [101]": "over 50", "at 4° from [10−1]": "over 50"}, "electron_density_of_states_mass_mₑ": 9.9, "effective_density_of_conduction_states_at_300_K_per_cm3": 7.8e+20, "conduction_bottom_at": "zone-boundary point k = (0, 0.5, 0)", "distance_to_the_next_conduction_band_of_its_spin_eV": 0.0, "distance_to_the_conduction_bottom_of_the_other_spin_eV": 0.13, "hole_mass_mₑ": "over 50", "hole_masses_by_direction_mₑ": {"along a": "over 50", "normal to the ab plane": "over 50", "along b": "over 50"}, "hole_density_of_states_mass_mₑ": 21, "effective_density_of_valence_states_at_300_K_per_cm3": 2.4e+21, "valence_top_at": "zone-boundary point k = (0, 0.5, 0)", "distance_to_the_next_valence_band_of_its_spin_eV": 1.7, "distance_to_the_valence_top_of_the_other_spin_eV": 1.7}, "structure": {"cell": {"a": 6.761, "b": 8.358, "c": 6.78, "beta": 92.7}, "sites": [["K", "2i", 0, 0.2618, 0], ["Ce", "1g", 0.5, 0, 0.5], ["In", "1h", 0.5, 0.5, 0.5], ["Cl", "2m", 0.2675, 0, 0.1659], ["Cl", "2n", 0.2997, 0.5, 0.1928], ["Cl", "4o", 0.2825, 0.268, 0.6336]], "relaxed_in": "r²SCAN+U (U = 1 eV on Ce)", "starting_structure": "a calculated one from the Alexandria database"}, "ground_state": {"method": "r²SCAN+U", "program": "dft", "energy_above_hull_meV_per_atom": 68, "magnetic_order": "ferromagnetic", "kind_of_order_is_decided_in_this_method": false}, "notes_on_the_results": {"notes": ["Electrons, whose edge lies at the zone-boundary point k = (0, 0.5, 0): 9.71 mₑ along b, 55 at 4° from [101] and 160 at 4° from [10−1], with a harmonic mean of 23.5. Their density-of-states mass, that of one band with both spins which would hold as many carriers as all their valleys do, is 9.90 mₑ. At the edge's own wavevector, the next band of its spin lies 0.12 eV higher. Among the states within 0.1 eV of the edge, that vertical distance falls to zero. The other spin's edge lies about 0.13 eV higher.", "Holes, whose edge lies at the zone-boundary point k = (0, 0.5, 0): 5500 mₑ along a, 45000 normal to the ab plane and 46000 along b, with a harmonic mean of 13000. Their density-of-states mass, that of one band with both spins which would hold as many carriers as all their valleys do, is 21.0 mₑ. At the edge's own wavevector, the next band of its spin lies 1.82 eV lower. Among the states within 0.1 eV of the edge, that vertical distance falls to about 1.70 eV. The other spin's edge lies about 1.70 eV lower.", "HSE06 puts the conduction bottom at Γ, so the electrons' masses may differ from these.", "HSE06 puts the valence top at Γ, so the holes' masses may differ from these.", "The gap of these bands, 2.06 eV, is well under HSE06's, 3.75, so their edges may be other states than the real ones, or have other shapes.", "The conduction band may be cerium's 4f, which r²SCAN misplaces.", "The remaining notes are on the crystal's structure and ground state.", "The magnetic order is undecided, since the lowest states are too close to rank with confidence."], "on_the_method": {"known_error": "We have no test on magnets or on bands as narrow as its electrons' and holes', whose masses depend strongly on the functional and the U, and whose real carriers often hop as small polarons."}}, "run_times": {"this_property": ["r²SCAN+U single point with band energies, 7 runs (12 atoms, 96 k-points, spin-polarised): from 19 s (bands at 2 k-points) to 1.8 min (bands at 320 k-points) on 16 vCPUs, summing to 8.1 min.", "BoltzTraP2, band interpolation and Boltzmann transport (12 atoms, 6 bands, 493 irreducible k-points): 20 s on 4 vCPUs (AMD EPYC).", "Together these used 2.2 vCPU-hours."]}}